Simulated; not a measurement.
{"series": "on Si(100)-(2×1), with one H on each dimer atom: TaL₅ swaps L for the hydrogen of Si–H", "what_changes": "the ligand L", "about": "These values are gathered from the members' own records, and the series may have further members that aren't given here. A pair of members is compared in the methods that have both. The methods disagree on it if two put it in opposite orders, each by more than any stated margin, and it's otherwise too close to tell if one is within that margin. Signs are counted likewise. A percentage is null where the mean size is within the margin. Agreement between methods doesn't show that they're right.", "quantities": [{"quantity": "the barrier from the lowest earlier minimum on the surface to the saddle, in eV", "methods_and_checks": ["Plane-wave PAW DFT on slabs in VASP 6.6.1, with no zero-point terms. A learned potential proposed the structures, r²SCAN+rVV10 converged them, and any other method is a single point on those. This sort of step hasn't been checked against measurements. Where 17 of our saddles' energies from the gas were set against experiments, mostly for small molecules on silicon and metals, r²SCAN+rVV10 was off by 0.38 eV on average (70% of their mean size), and too low in 16. On the same structures the error was 0.30 eV (55%) in rev-vdW-DF2, 0.28 eV (51%) in RPBE. These checks, and any counts of repeated searches, are from calculations in our DFT code, another code. On our DFT code's structures for 81 cases, VASP's barriers and energies differed from that code's by a mean 0.016 eV in r²SCAN+rVV10 (1.4% of their mean size), by 0.009 eV or less in HSE06-D3(BJ) and RPBE (under 1%), and by 0.031 eV in rev-vdW-DF2 (3%). In the 38 quickest of 64 cases that were repeated whole, r²SCAN+rVV10's values differed by a median 0.013 eV (1%). But three of those searches ended with another path or site, and had values up to fourfold, or 1.5 eV, apart. RPBE has no dispersion term, so can put a state that dispersion binds, as it does a large adsorbed molecule, far too high. The methods' agreement is therefore also counted without it. A value “on a cluster” is a hybrid's on the slab, corrected to the named method on a cluster that is cut from it, and so isn't independent of that hybrid's."], "members": [{"member": "Cl", "r²SCAN+rVV10": 1.06, "HSE06-D3(BJ)": 1.03, "rev-vdW-DF2": 0.97, "RPBE": 1.01, "ωB97M-V on a cluster": 1.07}, {"member": "NMe₂", "r²SCAN+rVV10": 1.27, "HSE06-D3(BJ)": 1.29, "rev-vdW-DF2": 1.19, "RPBE": 1.84, "ωB97M-V on a cluster": 1.27}], "agreement": {"margin": 0.03, "all methods but RPBE and ωB97M-V on a cluster": {"on_each_member's_sign": {"agree": 2, "disagree": 0}, "on_each_pair's_order": {"agree": 1, "disagree": 0}}, "all methods": {"on_each_member's_sign": {"agree": 2, "disagree": 0}, "on_each_pair's_order": {"agree": 1, "disagree": 0}}, "HSE06-D3(BJ) against r²SCAN+rVV10": {"on_each_member's_sign": {"agree": 2, "disagree": 0}, "on_each_pair's_order": {"agree": 1, "disagree": 0}, "mean_difference": -0.005, "mean_absolute_difference_as_percent_of_the_mean_size": 2.1, "mean_absolute_difference_in_changes_between_members_as_percent_of_their_mean_size": 23.8}, "rev-vdW-DF2 against r²SCAN+rVV10": {"on_each_member's_sign": {"agree": 2, "disagree": 0}, "on_each_pair's_order": {"agree": 1, "disagree": 0}, "mean_difference": -0.085, "mean_absolute_difference_as_percent_of_the_mean_size": 7.3, "mean_absolute_difference_in_changes_between_members_as_percent_of_their_mean_size": 4.8}, "RPBE against r²SCAN+rVV10": {"on_each_member's_sign": {"agree": 2, "disagree": 0}, "on_each_pair's_order": {"agree": 1, "disagree": 0}, "mean_difference": 0.26, "mean_absolute_difference_as_percent_of_the_mean_size": 26.6, "mean_absolute_difference_in_changes_between_members_as_percent_of_their_mean_size": 295.2}, "ωB97M-V on a cluster against r²SCAN+rVV10": {"on_each_member's_sign": {"agree": 2, "disagree": 0}, "on_each_pair's_order": {"agree": 1, "disagree": 0}, "mean_difference": 0.005, "mean_absolute_difference_as_percent_of_the_mean_size": 0.4, "mean_absolute_difference_in_changes_between_members_as_percent_of_their_mean_size": 4.8}}}, {"quantity": "the largest rise on the whole way from the reactants to the products, any desorption included, in eV", "methods_and_checks": ["Plane-wave PAW DFT on slabs in VASP 6.6.1, with no zero-point terms. A learned potential proposed the structures, r²SCAN+rVV10 converged them, and any other method is a single point on those. This sort of step hasn't been checked against measurements. Where 17 of our saddles' energies from the gas were set against experiments, mostly for small molecules on silicon and metals, r²SCAN+rVV10 was off by 0.38 eV on average (70% of their mean size), and too low in 16. On the same structures the error was 0.30 eV (55%) in rev-vdW-DF2, 0.28 eV (51%) in RPBE. These checks, and any counts of repeated searches, are from calculations in our DFT code, another code. On our DFT code's structures for 81 cases, VASP's barriers and energies differed from that code's by a mean 0.016 eV in r²SCAN+rVV10 (1.4% of their mean size), by 0.009 eV or less in HSE06-D3(BJ) and RPBE (under 1%), and by 0.031 eV in rev-vdW-DF2 (3%). In the 38 quickest of 64 cases that were repeated whole, r²SCAN+rVV10's values differed by a median 0.013 eV (1%). But three of those searches ended with another path or site, and had values up to fourfold, or 1.5 eV, apart. RPBE has no dispersion term, so can put a state that dispersion binds, as it does a large adsorbed molecule, far too high. The methods' agreement is therefore also counted without it. A value “on a cluster” is a hybrid's on the slab, corrected to the named method on a cluster that is cut from it, and so isn't independent of that hybrid's."], "members": [{"member": "Cl", "r²SCAN+rVV10": 1.14, "HSE06-D3(BJ)": 1.23, "rev-vdW-DF2": 1.11, "RPBE": 1.4, "ωB97M-V on a cluster": 1.12}, {"member": "NMe₂", "r²SCAN+rVV10": 1.27, "HSE06-D3(BJ)": 1.29, "rev-vdW-DF2": 1.19, "RPBE": 2.46, "ωB97M-V on a cluster": 1.27}], "agreement": {"margin": 0.03, "all methods but RPBE and ωB97M-V on a cluster": {"on_each_member's_sign": {"agree": 2, "disagree": 0}, "on_each_pair's_order": {"agree": 1, "disagree": 0}}, "all methods": {"on_each_member's_sign": {"agree": 2, "disagree": 0}, "on_each_pair's_order": {"agree": 1, "disagree": 0}}, "HSE06-D3(BJ) against r²SCAN+rVV10": {"on_each_member's_sign": {"agree": 2, "disagree": 0}, "on_each_pair's_order": {"agree": 1, "disagree": 0}, "mean_difference": 0.055, "mean_absolute_difference_as_percent_of_the_mean_size": 4.6, "mean_absolute_difference_in_changes_between_members_as_percent_of_their_mean_size": 53.8}, "rev-vdW-DF2 against r²SCAN+rVV10": {"on_each_member's_sign": {"agree": 2, "disagree": 0}, "on_each_pair's_order": {"agree": 1, "disagree": 0}, "mean_difference": -0.055, "mean_absolute_difference_as_percent_of_the_mean_size": 4.6, "mean_absolute_difference_in_changes_between_members_as_percent_of_their_mean_size": 38.5}, "RPBE against r²SCAN+rVV10": {"on_each_member's_sign": {"agree": 2, "disagree": 0}, "on_each_pair's_order": {"agree": 1, "disagree": 0}, "mean_difference": 0.725, "mean_absolute_difference_as_percent_of_the_mean_size": 60.2, "mean_absolute_difference_in_changes_between_members_as_percent_of_their_mean_size": 715.4}, "ωB97M-V on a cluster against r²SCAN+rVV10": {"on_each_member's_sign": {"agree": 2, "disagree": 0}, "on_each_pair's_order": {"agree": 1, "disagree": 0}, "mean_difference": -0.01, "mean_absolute_difference_as_percent_of_the_mean_size": 0.8, "mean_absolute_difference_in_changes_between_members_as_percent_of_their_mean_size": 15.4}}}, {"quantity": "the saddle's energy from the gas, in eV", "methods_and_checks": ["Plane-wave PAW DFT on slabs in VASP 6.6.1, with no zero-point terms. A learned potential proposed the structures, r²SCAN+rVV10 converged them, and any other method is a single point on those. This sort of step hasn't been checked against measurements. Where 17 of our saddles' energies from the gas were set against experiments, mostly for small molecules on silicon and metals, r²SCAN+rVV10 was off by 0.38 eV on average (70% of their mean size), and too low in 16. On the same structures the error was 0.30 eV (55%) in rev-vdW-DF2, 0.28 eV (51%) in RPBE. These checks, and any counts of repeated searches, are from calculations in our DFT code, another code. On our DFT code's structures for 81 cases, VASP's barriers and energies differed from that code's by a mean 0.016 eV in r²SCAN+rVV10 (1.4% of their mean size), by 0.009 eV or less in HSE06-D3(BJ) and RPBE (under 1%), and by 0.031 eV in rev-vdW-DF2 (3%). In the 38 quickest of 64 cases that were repeated whole, r²SCAN+rVV10's values differed by a median 0.013 eV (1%). But three of those searches ended with another path or site, and had values up to fourfold, or 1.5 eV, apart. RPBE has no dispersion term, so can put a state that dispersion binds, as it does a large adsorbed molecule, far too high. The methods' agreement is therefore also counted without it. A value “on a cluster” is a hybrid's on the slab, corrected to the named method on a cluster that is cut from it, and so isn't independent of that hybrid's."], "members": [{"member": "Cl", "r²SCAN+rVV10": 0.29, "HSE06-D3(BJ)": 0.04, "rev-vdW-DF2": 0.19, "RPBE": 1.4, "ωB97M-V on a cluster": 0.13}, {"member": "NMe₂", "r²SCAN+rVV10": 0.47, "HSE06-D3(BJ)": 0.34, "rev-vdW-DF2": 0.39, "RPBE": 2.46, "ωB97M-V on a cluster": 0.34}], "agreement": {"margin": 0.03, "all methods but RPBE and ωB97M-V on a cluster": {"on_each_member's_sign": {"agree": 2, "disagree": 0}, "on_each_pair's_order": {"agree": 1, "disagree": 0}}, "all methods": {"on_each_member's_sign": {"agree": 2, "disagree": 0}, "on_each_pair's_order": {"agree": 1, "disagree": 0}}, "HSE06-D3(BJ) against r²SCAN+rVV10": {"on_each_member's_sign": {"agree": 2, "disagree": 0}, "on_each_pair's_order": {"agree": 1, "disagree": 0}, "mean_difference": -0.19, "mean_absolute_difference_as_percent_of_the_mean_size": 50.0, "mean_absolute_difference_in_changes_between_members_as_percent_of_their_mean_size": 66.7}, "rev-vdW-DF2 against r²SCAN+rVV10": {"on_each_member's_sign": {"agree": 2, "disagree": 0}, "on_each_pair's_order": {"agree": 1, "disagree": 0}, "mean_difference": -0.09, "mean_absolute_difference_as_percent_of_the_mean_size": 23.7, "mean_absolute_difference_in_changes_between_members_as_percent_of_their_mean_size": 11.1}, "RPBE against r²SCAN+rVV10": {"on_each_member's_sign": {"agree": 2, "disagree": 0}, "on_each_pair's_order": {"agree": 1, "disagree": 0}, "mean_difference": 1.55, "mean_absolute_difference_as_percent_of_the_mean_size": 407.9, "mean_absolute_difference_in_changes_between_members_as_percent_of_their_mean_size": 488.9}, "ωB97M-V on a cluster against r²SCAN+rVV10": {"on_each_member's_sign": {"agree": 2, "disagree": 0}, "on_each_pair's_order": {"agree": 1, "disagree": 0}, "mean_difference": -0.145, "mean_absolute_difference_as_percent_of_the_mean_size": 38.2, "mean_absolute_difference_in_changes_between_members_as_percent_of_their_mean_size": 16.7}}}, {"quantity": "the adsorption energy, in eV", "methods_and_checks": ["Plane-wave PAW DFT on slabs in VASP 6.6.1, with no zero-point terms. A learned potential proposed the structures, r²SCAN+rVV10 converged them, and any other method is a single point on those. This sort of step hasn't been checked against measurements. Where 17 of our saddles' energies from the gas were set against experiments, mostly for small molecules on silicon and metals, r²SCAN+rVV10 was off by 0.38 eV on average (70% of their mean size), and too low in 16. On the same structures the error was 0.30 eV (55%) in rev-vdW-DF2, 0.28 eV (51%) in RPBE. These checks, and any counts of repeated searches, are from calculations in our DFT code, another code. On our DFT code's structures for 81 cases, VASP's barriers and energies differed from that code's by a mean 0.016 eV in r²SCAN+rVV10 (1.4% of their mean size), by 0.009 eV or less in HSE06-D3(BJ) and RPBE (under 1%), and by 0.031 eV in rev-vdW-DF2 (3%). In the 38 quickest of 64 cases that were repeated whole, r²SCAN+rVV10's values differed by a median 0.013 eV (1%). But three of those searches ended with another path or site, and had values up to fourfold, or 1.5 eV, apart. RPBE has no dispersion term, so can put a state that dispersion binds, as it does a large adsorbed molecule, far too high. The methods' agreement is therefore also counted without it. A value “on a cluster” is a hybrid's on the slab, corrected to the named method on a cluster that is cut from it, and so isn't independent of that hybrid's."], "members": [{"member": "Cl", "r²SCAN+rVV10": -0.77, "HSE06-D3(BJ)": -1.0, "rev-vdW-DF2": -0.77, "RPBE": 0.4, "ωB97M-V on a cluster": -0.94}, {"member": "NMe₂", "r²SCAN+rVV10": -0.8, "HSE06-D3(BJ)": -0.95, "rev-vdW-DF2": -0.8, "RPBE": 0.62, "ωB97M-V on a cluster": -0.93}], "agreement": {"margin": 0.03, "all methods but RPBE and ωB97M-V on a cluster": {"on_each_member's_sign": {"agree": 2, "disagree": 0}, "on_each_pair's_order": {"agree": 0, "disagree": 0, "too_close_to_tell": 1}}, "all methods": {"on_each_member's_sign": {"agree": 0, "disagree": 2}, "on_each_pair's_order": {"agree": 0, "disagree": 0, "too_close_to_tell": 1}}, "HSE06-D3(BJ) against r²SCAN+rVV10": {"on_each_member's_sign": {"agree": 2, "disagree": 0}, "on_each_pair's_order": {"agree": 0, "disagree": 0, "too_close_to_tell": 1}, "mean_difference": -0.19, "mean_absolute_difference_as_percent_of_the_mean_size": 24.2, "mean_absolute_difference_in_changes_between_members_as_percent_of_their_mean_size": 266.7}, "rev-vdW-DF2 against r²SCAN+rVV10": {"on_each_member's_sign": {"agree": 2, "disagree": 0}, "on_each_pair's_order": {"agree": 0, "disagree": 0, "too_close_to_tell": 1}, "mean_difference": 0.0, "mean_absolute_difference_as_percent_of_the_mean_size": 0.0, "mean_absolute_difference_in_changes_between_members_as_percent_of_their_mean_size": 0.0}, "RPBE against r²SCAN+rVV10": {"on_each_member's_sign": {"agree": 0, "disagree": 2}, "on_each_pair's_order": {"agree": 0, "disagree": 0, "too_close_to_tell": 1}, "mean_difference": 1.29, "mean_absolute_difference_as_percent_of_the_mean_size": 165.0, "mean_absolute_difference_in_changes_between_members_as_percent_of_their_mean_size": 833.3}, "ωB97M-V on a cluster against r²SCAN+rVV10": {"on_each_member's_sign": {"agree": 2, "disagree": 0}, "on_each_pair's_order": {"agree": 0, "disagree": 0, "too_close_to_tell": 1}, "mean_difference": -0.15, "mean_absolute_difference_as_percent_of_the_mean_size": 19.1, "mean_absolute_difference_in_changes_between_members_as_percent_of_their_mean_size": 133.3}}}, {"quantity": "the reaction energy, in eV", "methods_and_checks": ["Plane-wave PAW DFT on slabs in VASP 6.6.1, with no zero-point terms. A learned potential proposed the structures, r²SCAN+rVV10 converged them, and any other method is a single point on those. This sort of step hasn't been checked against measurements. Where 17 of our saddles' energies from the gas were set against experiments, mostly for small molecules on silicon and metals, r²SCAN+rVV10 was off by 0.38 eV on average (70% of their mean size), and too low in 16. On the same structures the error was 0.30 eV (55%) in rev-vdW-DF2, 0.28 eV (51%) in RPBE. These checks, and any counts of repeated searches, are from calculations in our DFT code, another code. On our DFT code's structures for 81 cases, VASP's barriers and energies differed from that code's by a mean 0.016 eV in r²SCAN+rVV10 (1.4% of their mean size), by 0.009 eV or less in HSE06-D3(BJ) and RPBE (under 1%), and by 0.031 eV in rev-vdW-DF2 (3%). In the 38 quickest of 64 cases that were repeated whole, r²SCAN+rVV10's values differed by a median 0.013 eV (1%). But three of those searches ended with another path or site, and had values up to fourfold, or 1.5 eV, apart. RPBE has no dispersion term, so can put a state that dispersion binds, as it does a large adsorbed molecule, far too high. The methods' agreement is therefore also counted without it. A value “on a cluster” is a hybrid's on the slab, corrected to the named method on a cluster that is cut from it, and so isn't independent of that hybrid's."], "members": [{"member": "Cl", "r²SCAN+rVV10": 0.37, "HSE06-D3(BJ)": 0.23, "rev-vdW-DF2": 0.34, "RPBE": 0.36, "ωB97M-V on a cluster": 0.18}, {"member": "NMe₂", "r²SCAN+rVV10": 0.12, "HSE06-D3(BJ)": -0.04, "rev-vdW-DF2": 0.06, "RPBE": 0.06, "ωB97M-V on a cluster": 0.0}], "agreement": {"margin": 0.03, "all methods but RPBE and ωB97M-V on a cluster": {"on_each_member's_sign": {"agree": 1, "disagree": 1}, "on_each_pair's_order": {"agree": 1, "disagree": 0}}, "all methods": {"on_each_member's_sign": {"agree": 1, "disagree": 1}, "on_each_pair's_order": {"agree": 1, "disagree": 0}}, "HSE06-D3(BJ) against r²SCAN+rVV10": {"on_each_member's_sign": {"agree": 1, "disagree": 1}, "on_each_pair's_order": {"agree": 1, "disagree": 0}, "mean_difference": -0.15, "mean_absolute_difference_as_percent_of_the_mean_size": 61.2, "mean_absolute_difference_in_changes_between_members_as_percent_of_their_mean_size": 8.0}, "rev-vdW-DF2 against r²SCAN+rVV10": {"on_each_member's_sign": {"agree": 2, "disagree": 0}, "on_each_pair's_order": {"agree": 1, "disagree": 0}, "mean_difference": -0.045, "mean_absolute_difference_as_percent_of_the_mean_size": 18.4, "mean_absolute_difference_in_changes_between_members_as_percent_of_their_mean_size": 12.0}, "RPBE against r²SCAN+rVV10": {"on_each_member's_sign": {"agree": 2, "disagree": 0}, "on_each_pair's_order": {"agree": 1, "disagree": 0}, "mean_difference": -0.035, "mean_absolute_difference_as_percent_of_the_mean_size": 14.3, "mean_absolute_difference_in_changes_between_members_as_percent_of_their_mean_size": 20.0}, "ωB97M-V on a cluster against r²SCAN+rVV10": {"on_each_member's_sign": {"agree": 1, "disagree": 0, "too_close_to_tell": 1}, "on_each_pair's_order": {"agree": 1, "disagree": 0}, "mean_difference": -0.155, "mean_absolute_difference_as_percent_of_the_mean_size": 63.3, "mean_absolute_difference_in_changes_between_members_as_percent_of_their_mean_size": 28.0}}}]}